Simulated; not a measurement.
{"formula": "Sr4Ca3", "space_group": "Immm", "property": "plasma frequency and Fermi velocity", "method": {"name": "r²SCAN", "program": "The DFT code and BoltzTraP2 26.3.1", "known_error": "In our tests on 28 metals, its plasma frequencies missed the measured ones by 13% in the median and were mostly too high, most of all in the magnets Fe and FeSn, at 1.7 and 2.6 times the measured."}, "notes": ["BoltzTraP2 interpolated the bands from 5729 irreducible k-points. The sums over the Fermi surface are at 300 K, without spin–orbit coupling. The plasma frequency is Drude's, unscreened. All electrons are taken to have one mean free path λ, which isn't calculated. Correlations that make electrons heavier are left out."], "caution": "The crystal's structure or ground state is in some doubt; see the notes after the results.", "values": {"plasma_frequency_eV": 1.73, "rms_fermi_velocity_1e5_m_per_s": 3.55, "resistivity_times_mean_free_path_1e-16_ohm_m2": 69.7, "lowest_plasma_frequency_eV": 1.66, "highest_plasma_frequency_eV": 1.76, "resistivity_times_mean_free_path_along_best_axis_1e-16_ohm_m2": 60.7, "resistivity_times_mean_free_path_along_worst_axis_1e-16_ohm_m2": 82.1}, "structure": {"cell": {"a": 4.589, "b": 4.686, "c": 32.568}, "sites": [["Sr", "4i", 0, 0, 0.2895], ["Sr", "4i", 0, 0, 0.4298], ["Ca", "2a", 0, 0, 0], ["Ca", "4i", 0, 0, 0.1403]], "relaxed_in": "r²SCAN", "starting_structure": "a calculated one from the Alexandria database"}, "ground_state": {"method": "r²SCAN", "program": "dft", "energy_above_hull_meV_per_atom": 10, "magnetic_order": "none"}, "notes_on_the_results": {"notes": ["The plasma frequency is 1.76 eV along a, 1.76 along c and 1.66 along b, with a root mean square of 1.73. On their own k-mesh, these sums have 0.45 states per eV and atom at the Fermi level.", "The resistivity times λ is 60.7 × 10⁻¹⁶ Ω m² along a, 69.5 along b and 82.1 along c, with a harmonic mean of 69.7.", "The remaining notes are on the crystal's structure and ground state.", "The crystal's relaxation moved far from the starting structure.", "The crystal's structure is within 0.1 Å of space group I4/mmm.", "No moments are counted, by the atomic spheres and the net moment, but the run that gives the ground state's energy is spin-polarised, which the real crystal may not be. Its spin density's absolute value adds up to 0.45 μB per atom. Other results here may be for a state without spin."]}, "run_times": {"this_property": ["r²SCAN single point with band energies (7 atoms, 144 k-points, bands at 49 k-points): 27 s on 4 vCPUs (AMD EPYC).", "r²SCAN single point with band energies, 37 runs (7 atoms): from 12 s (288 k-points, bands at 49 k-points) to 83 s (288 k-points, bands at 1,146 k-points, spin-polarised) on 16 vCPUs (AMD EPYC), summing to 28 min.", "BoltzTraP2, band interpolation and Boltzmann transport, 5 runs (7 atoms): from 4 s (20 bands, 49 irreducible k-points) to 33 s (22 bands, 1,903 irreducible k-points) on 4 vCPUs (AMD EPYC), summing to 62 s.", "BoltzTraP2, band interpolation and Boltzmann transport (7 atoms, 22 bands, 5,729 irreducible k-points): 2.0 min on 32 vCPUs (Intel Xeon).", "Together these used 8.7 vCPU-hours."]}}